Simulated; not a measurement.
{"material": "amorphous SiO₂/largely crystalline HfO₂ with an oxide layer of 75% Zr and 25% B", "family": "dipole layers between amorphous silica and largely crystalline hafnia", "design": {"dopant": "B", "codopant": "Zr", "share": 75}, "added_cations_1e14_per_cm2": {"B": 1.81, "Zr": 5.44}, "method": "Learned potentials made this structure. NEP89 quenched the two films, and PET-MAD relaxed them, and then, with every mass set to 25 u, melted the middle of the stack at 5000 K, held it at 3200 K for 4.5 ps, cooled it to 1400 K in 9 ps and then to 100 K, and relaxed it. r²SCAN at 500 eV (PAW, Γ point, dipole correction) then relaxed it for up to 12 steps, towards 0.12 eV/Å. Atoms tagged 0 stayed where the potentials put them, and those tagged 2 moved as one body. The undoped stacks' and crystalline oxides' values were calculated beforehand in the DFT code, with the same PAW files. A threshold shift is the vacuum step of a blank, which is the same stack with a layer of HfO₂, less this stack's.", "check_against_measurements": "This method missed its check: for six elements, differences between mean shifts were 0.32 V off, where 0.25 was allowed and predicting no change gives 0.44. That supports a large change's direction, and not its size. The other quantities are unchecked. No measured shift was compared for B. No measured shift was compared for Zr.", "limits": "There is no silicon channel, gate metal or fixed charge, and the layer was put at the interface by hand. The potentials have no explicit long-range electrostatics. PET-MAD's energies favour large dipoles more than r²SCAN's do, so it probably exaggerates differences between layers. The slab's free faces can set its gap. The melt's height is fixed by an assumed volume for each oxide, which the added thickness mostly repeats.", "note": "This is one small glass. Its step scatters from glass to glass by 0.6 to 1.2 V, depending on the layer, so only the mean of many is a prediction. A state's shares are as the DFT code divides it among the atoms, and another division would give other shares.", "zero_of_the_shifts": "The blank only adds HfO₂ to HfO₂, which should shift nothing, yet its vacuum step lies 0.26 ± 0.05 V from that of the stack with no layer, for an unknown cause. So the zero of these shifts is unsure by about that much, and those from the blank were mostly more negative than the measured ones. This layer's mean shift is negative from the blank and positive from the stack with no layer, so the calculation doesn't show which way it moves a threshold.", "threshold_shift_of_all_cells_V": {"mean": -0.106, "standard_error": 0.074, "cells": 128, "mean_from_the_stack_with_no_layer": 0.158}, "r2SCAN": {"vacuum_step_hafnia_less_silica_eV": -1.88, "slab_gap_eV": 4.411, "highest_filled_state_shares": {"O": 0.95, "Si": 0.01, "Hf": 0.02, "Zr": 0.01, "B": 0.0}, "lowest_empty_state_shares": {"O": 0.4, "Si": 0.0, "Hf": 0.6, "Zr": 0.0, "B": 0.0}, "threshold_shift_V": -0.016, "largest_force_left_eV_per_angstrom": 0.09, "dopants": {"B": {"effective_coordination_number": 2.93, "oxygen_bond_angstrom": 1.374, "share_of_its_oxygens_on_Si": 0.33, "share_of_its_oxygens_on_Hf": 0.33}, "Zr": {"effective_coordination_number": 4.61, "oxygen_bond_angstrom": 2.033, "share_of_its_oxygens_on_Si": 0.23, "share_of_its_oxygens_on_Hf": 0.69}}, "Si_O_Si_bridges": 43, "oxygens_on_one_Si": 10, "O_O_bonds": 0}, "structure_from_the_learned_potentials": {"cell_angstrom": [10.5, 10.5, 29.0], "elements": "O O O O Si Si O Si Si Si Si O O Si O O O O Si O O O Si O O O Si Si O Si Si Si Si O O O O Si O O O Si O Si O O O O Si O O O O O O Si Si O Si O O O O O Si O O O O Si O O Hf O O O O O O O O O O O O O O Hf O Hf O Hf O O Hf O O O O O Hf Hf O Hf O O O O O Hf O Hf Hf Hf O Hf O Hf O Hf O O O O O O Hf Hf Hf O Hf O O O Hf Hf Hf O O O O Hf Hf O O Zr Zr B O O O B O O O O O Zr O O O Zr Zr O O Zr O", "tags": "11100110101111110100100100100100010101110111101110000011010011101010010111211112112221122211221212112121222222211222121212121112221211212112111211111111111111111111111", "positions_angstrom": [[1.263, 2.952, 10.108], [3.604, 6.877, 10.417], [1.68, 4.343, 14.696], [1.158, 9.436, 7.225], [10.282, 9.322, 8.031], [9.125, 3.649, 13.17], [3.03, 10.422, 13.325], [3.871, 9.848, 6.539], [0.435, 2.163, 11.262], [7.702, 5.45, 6.491], [4.285, 0.06, 9.339], [3.305, 5.465, 12.776], [1.414, 5.437, 11.018], [9.012, 6.52, 12.59], [2.654, 1.917, 15.031], [9.525, 1.532, 10.757], [6.388, 6.367, 6.292], [1.381, 0.969, 11.693], [8.786, 3.986, 8.884], [4.925, 8.612, 6.369], [10.169, 4.709, 9.202], [4.45, 1.598, 8.861], [5.206, 7.167, 7.052], [8.232, 9.402, 10.625], [5.641, 7.363, 8.617], [8.546, 9.056, 5.451], [6.217, 7.725, 12.581], [4.771, 2.083, 7.348], [7.656, 3.997, 5.756], [1.172, 4.523, 9.728], [1.164, 9.407, 5.613], [3.706, 4.853, 7.948], [9.131, 0.048, 5.854], [4.829, 5.0, 9.177], [3.899, 6.18, 7.012], [7.94, 3.455, 10.161], [9.299, 10.493, 7.484], [8.054, 2.15, 11.116], [6.103, 9.277, 12.07], [5.894, 6.801, 16.846], [9.624, 7.906, 7.571], [9.672, 8.73, 10.893], [1.899, 7.738, 11.991], [6.743, 9.997, 10.778], [5.74, 9.845, 9.519], [0.422, 7.996, 5.205], [3.614, 0.132, 10.79], [5.974, 6.743, 11.246], [5.088, 6.481, 9.888], [3.931, 3.467, 7.116], [6.352, 2.299, 7.215], [4.395, 0.877, 6.304], [0.125, 0.099, 5.148], [2.744, 9.601, 5.355], [10.165, 6.564, 13.696], [2.957, 0.915, 12.043], [9.46, 7.758, 5.935], [9.466, 7.139, 11.129], [7.792, 2.586, 6.562], [8.871, 6.288, 5.715], [8.575, 4.979, 12.452], [6.87, 1.1, 10.943], [7.73, 7.392, 13.055], [8.246, 1.367, 5.572], [3.485, 0.503, 14.781], [8.867, 2.793, 7.773], [3.497, 2.402, 12.442], [2.251, 5.004, 8.646], [7.91, 5.144, 8.096], [2.627, 6.343, 11.587], [3.472, 9.816, 8.127], [0.054, 9.209, 9.623], [1.704, 2.478, 18.523], [0.67, 6.514, 16.731], [1.435, 9.561, 23.849], [8.406, 7.734, 18.071], [5.011, 0.968, 14.524], [0.314, 2.618, 20.008], [8.636, 9.561, 20.138], [6.677, 6.062, 23.852], [3.188, 6.728, 15.446], [4.542, 4.018, 15.619], [1.749, 7.81, 22.033], [9.492, 9.566, 23.8], [9.489, 6.07, 23.807], [0.286, 6.094, 19.997], [7.009, 2.08, 16.444], [5.53, 0.813, 23.421], [4.28, 4.32, 21.839], [8.122, 6.066, 22.33], [6.256, 9.565, 16.444], [4.354, 7.736, 19.714], [4.279, 0.813, 21.834], [7.005, 4.315, 22.036], [0.599, 2.638, 15.181], [7.004, 0.814, 22.036], [3.408, 4.049, 17.807], [4.235, 6.073, 23.798], [0.859, 8.223, 18.896], [3.091, 2.628, 20.179], [5.534, 4.314, 23.424], [4.365, 0.94, 19.707], [7.004, 7.814, 22.039], [7.122, 2.492, 18.384], [1.753, 0.813, 22.032], [9.532, 0.814, 21.846], [9.491, 2.564, 23.801], [6.678, 9.564, 23.852], [1.75, 4.317, 22.027], [2.867, 9.562, 22.316], [4.236, 9.565, 23.789], [9.679, 0.907, 19.759], [4.67, 7.931, 15.773], [0.287, 0.812, 23.427], [9.531, 4.317, 21.847], [5.529, 7.814, 23.425], [8.299, 9.998, 14.631], [0.288, 4.313, 23.428], [3.269, 7.843, 17.977], [0.285, 7.811, 23.431], [5.581, 5.947, 19.715], [1.434, 6.059, 23.85], [3.453, 9.583, 20.117], [1.434, 2.566, 23.844], [8.302, 6.1, 20.179], [8.238, 4.335, 18.263], [7.298, 9.559, 18.177], [2.87, 6.064, 22.319], [8.12, 9.564, 22.328], [4.237, 2.565, 23.788], [9.737, 4.342, 19.693], [6.678, 2.564, 23.848], [3.393, 9.778, 15.88], [6.101, 8.395, 19.22], [8.122, 2.564, 22.327], [1.632, 6.315, 18.476], [2.869, 2.566, 22.314], [5.615, 2.702, 19.835], [6.069, 0.56, 18.802], [9.532, 7.811, 21.846], [3.069, 6.02, 20.074], [4.442, 4.289, 19.659], [9.581, 7.724, 19.74], [4.279, 7.813, 21.836], [0.069, 3.211, 12.467], [10.224, 9.769, 14.724], [2.006, 9.665, 17.784], [4.552, 4.081, 16.958], [5.702, 4.177, 17.762], [0.899, 4.395, 18.408], [0.493, 2.153, 17.007], [1.086, 8.425, 12.793], [9.389, 3.633, 14.738], [8.506, 0.789, 18.148], [3.193, 0.994, 18.078], [0.143, 1.033, 14.2], [5.294, 7.696, 13.901], [1.312, 6.402, 14.951], [8.022, 2.528, 12.704], [10.463, 9.151, 12.322], [0.529, 9.663, 16.513], [6.787, 0.605, 15.245], [7.034, 6.092, 18.301], [0.953, 0.419, 19.04], [8.338, 2.536, 20.156], [3.442, 3.769, 13.949], [1.274, 8.456, 14.141]]}, "structure_after_r2SCAN": {"cell_angstrom": [10.5, 10.5, 29.0], "elements": "O O O O Si Si O Si Si Si Si O O Si O O O O Si O O O Si O O O Si Si O Si Si Si Si O O O O Si O O O Si O Si O O O O Si O O O O O O Si Si O Si O O O O O Si O O O O Si O O Hf O O O O O O O O O O O O O O Hf O Hf O Hf O O Hf O O O O O Hf Hf O Hf O O O O O Hf O Hf Hf Hf O Hf O Hf O Hf O O O O O O Hf Hf Hf O Hf O O O Hf Hf Hf O O O O Hf Hf O O Zr Zr B O O O B O O O O O Zr O O O Zr Zr O O Zr O", "tags": "11100110101111110100100100100100010101110111101110000011010011101010010111211112112221122211221212112121222222211222121212121112221211212112111211111111111111111111111", "positions_angstrom": [[1.27, 2.926, 10.037], [3.606, 6.912, 10.382], [1.731, 4.41, 14.582], [1.158, 9.436, 7.225], [10.282, 9.322, 8.031], [9.14, 3.674, 13.082], [3.027, 10.468, 13.302], [3.871, 9.848, 6.539], [0.441, 2.138, 11.19], [7.702, 5.45, 6.491], [4.305, 0.056, 9.319], [3.373, 5.523, 12.733], [1.451, 5.403, 11.023], [9.036, 6.526, 12.522], [2.667, 2.005, 14.975], [9.52, 1.509, 10.714], [6.388, 6.367, 6.292], [1.39, 0.944, 11.609], [8.786, 3.986, 8.884], [4.925, 8.612, 6.369], [10.16, 4.707, 9.238], [4.45, 1.598, 8.861], [5.206, 7.167, 7.052], [8.242, 9.392, 10.548], [5.641, 7.363, 8.617], [8.546, 9.056, 5.451], [6.242, 7.714, 12.535], [4.771, 2.083, 7.348], [7.656, 3.997, 5.756], [1.178, 4.511, 9.722], [1.164, 9.407, 5.613], [3.706, 4.853, 7.948], [9.131, 0.048, 5.854], [4.824, 4.994, 9.18], [3.899, 6.18, 7.012], [7.923, 3.438, 10.14], [9.299, 10.493, 7.484], [8.055, 2.13, 11.085], [6.112, 9.243, 11.986], [5.824, 7.021, 16.83], [9.624, 7.906, 7.571], [9.678, 8.734, 10.85], [1.884, 7.732, 11.981], [6.756, 9.984, 10.714], [5.774, 9.863, 9.44], [0.422, 7.996, 5.205], [3.661, 0.104, 10.783], [5.978, 6.695, 11.238], [5.088, 6.475, 9.877], [3.931, 3.467, 7.116], [6.352, 2.299, 7.215], [4.395, 0.877, 6.304], [0.125, 0.099, 5.148], [2.744, 9.601, 5.355], [10.207, 6.555, 13.606], [2.961, 0.92, 11.988], [9.46, 7.758, 5.935], [9.485, 7.141, 11.064], [7.792, 2.586, 6.562], [8.871, 6.288, 5.715], [8.575, 4.994, 12.36], [6.872, 1.077, 10.949], [7.761, 7.402, 13.005], [8.246, 1.367, 5.572], [3.496, 0.604, 14.726], [8.867, 2.793, 7.773], [3.469, 2.426, 12.355], [2.251, 5.004, 8.646], [7.91, 5.144, 8.096], [2.639, 6.363, 11.553], [3.472, 9.816, 8.127], [0.089, 9.22, 9.613], [1.61, 2.687, 18.478], [0.647, 6.65, 16.64], [1.325, 9.781, 23.798], [8.288, 7.944, 18.028], [5.014, 1.089, 14.427], [0.201, 2.823, 19.953], [8.517, 9.782, 20.091], [6.568, 6.283, 23.8], [3.19, 6.86, 15.419], [4.5, 4.125, 15.582], [1.64, 8.031, 21.981], [9.383, 9.786, 23.748], [9.379, 6.29, 23.755], [0.158, 6.326, 19.945], [6.928, 2.286, 16.379], [5.42, 1.034, 23.369], [4.17, 4.541, 21.788], [8.012, 6.287, 22.278], [6.254, 9.778, 16.354], [4.248, 7.949, 19.667], [4.17, 1.034, 21.782], [6.895, 4.536, 21.985], [0.634, 2.728, 15.085], [6.894, 1.035, 21.984], [3.336, 4.192, 17.752], [4.126, 6.293, 23.746], [0.717, 8.443, 18.817], [2.99, 2.838, 20.135], [5.424, 4.535, 23.372], [4.267, 1.156, 19.653], [6.894, 8.035, 21.987], [7.023, 2.694, 18.322], [1.643, 1.034, 21.98], [9.422, 1.035, 21.794], [9.382, 2.785, 23.749], [6.569, 9.785, 23.8], [1.64, 4.537, 21.975], [2.758, 9.783, 22.264], [4.127, 9.786, 23.737], [9.572, 1.117, 19.706], [4.65, 8.09, 15.682], [0.177, 1.033, 23.375], [9.421, 4.537, 21.795], [5.419, 8.034, 23.373], [8.299, 10.165, 14.546], [0.178, 4.534, 23.376], [3.143, 8.025, 17.958], [0.175, 8.032, 23.379], [5.468, 6.166, 19.651], [1.324, 6.28, 23.799], [3.331, 9.801, 20.061], [1.324, 2.787, 23.792], [8.18, 6.318, 20.129], [8.176, 4.534, 18.206], [7.186, 9.775, 18.129], [2.76, 6.285, 22.267], [8.01, 9.785, 22.276], [4.127, 2.786, 23.736], [9.651, 4.554, 19.649], [6.568, 2.785, 23.796], [3.411, 9.919, 15.858], [5.97, 8.656, 19.195], [8.012, 2.785, 22.275], [1.522, 6.548, 18.436], [2.759, 2.786, 22.262], [5.513, 2.918, 19.79], [5.962, 0.798, 18.719], [9.422, 8.032, 21.794], [2.956, 6.223, 20.03], [4.341, 4.501, 19.614], [9.458, 7.946, 19.689], [4.169, 8.033, 21.784], [0.068, 3.222, 12.363], [10.216, 9.876, 14.632], [1.932, 9.869, 17.754], [4.482, 4.232, 16.914], [5.626, 4.385, 17.721], [0.837, 4.612, 18.412], [0.453, 2.375, 16.93], [1.063, 8.431, 12.769], [9.419, 3.706, 14.644], [8.417, 0.988, 18.086], [3.107, 1.198, 18.029], [0.192, 1.116, 14.095], [5.329, 7.73, 13.86], [1.34, 6.459, 14.883], [8.033, 2.536, 12.67], [10.444, 9.155, 12.286], [0.516, 9.892, 16.429], [6.807, 0.813, 15.159], [6.953, 6.273, 18.26], [0.846, 0.635, 18.98], [8.228, 2.741, 20.101], [3.503, 3.805, 13.86], [1.254, 8.502, 14.115]]}, "run_times": ["melt and quench of 2 cells with the learned potential PET-MAD, 64 runs (167 atoms): 2,121 to 6,222 s each on 4 vCPUs (AMD EPYC, Intel Xeon).", "r²SCAN relaxation, 128 runs (167 atoms): 126 to 1,137 s each on 16 vCPUs (AMD EPYC, Intel Xeon).", "HSE06 single point, 4 runs (167 atoms): 639 to 1,405 s each on 16 vCPUs (AMD EPYC, Intel Xeon)."]}